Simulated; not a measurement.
{"formula": "CaLa4Cu6S10", "space_group": "P-1", "property": "relaxed structure and formation energy", "method": {"name": "r²SCAN", "program": "dft", "known_error": "On compounds other than oxides and halides in our tests, it missed measured formation enthalpies by 0.06 eV per atom and volumes by 1.6% on average. Its competing phases and elements may have used any of our builds. Put on one zero, their energies agreed within 0.13 meV per atom in nine of ten, but about one magnetic run in fifty ended in another state."}, "notes": ["A learned potential took the relaxation's first steps, and DFT finished it. No distortion of lower symmetry was looked for, except any that an order of spins or orbitals brings, so the crystal may be unstable against one.", "The hull is built from a list of measured and predicted phases of these elements, in the same method. Most of those were relaxed by a learned potential and then loosely by DFT, which in a few left the potential's cell as it was.", "In our tests the cohesive energies of 22 transition metals missed by 0.4 eV per atom on average, and a compound carries its elements' errors in proportion.", "A label such as La1 counts that element's sites, in the structure's order.", "Our list of phases has no other structure of this formula, so none was compared.", "r²SCAN puts Cu's and Ag's filled d levels too high, so such a compound's gap is typically 0.6 to 1.1 eV too narrow, and can close."], "structure": {"cell": {"a": 6.647, "b": 7.354, "c": 8.931, "alpha": 95.66, "beta": 105.8, "gamma": 90.33}, "sites": [["Ca", "1a", 0, 0, 0], ["La", "2i", 0.2265, 0.4273, 0.3314], ["La", "2i", 0.4354, 0.0902, 0.7446], ["Cu", "2i", 0.0607, 0.8335, 0.4505], ["Cu", "2i", 0.161, 0.3958, 0.9274], ["Cu", "2i", 0.2725, 0.6993, 0.8476], ["S", "2i", 0.0318, 0.9046, 0.7042], ["S", "2i", 0.1774, 0.407, 0.6723], ["S", "2i", 0.1942, 0.6781, 0.0864], ["S", "2i", 0.3786, 0.207, 0.0778], ["S", "2i", 0.4131, 0.7711, 0.4989]], "relaxed_in": "r²SCAN", "before_relaxation": {"source": "a guess, made by putting other elements into another crystal's structure, and relaxing or resizing it with learned potentials", "space_group": "P-1", "cell": {"a": 6.643, "b": 7.358, "c": 8.954, "alpha": 96.06, "beta": 106.01, "gamma": 90.21}, "sites": [["Ca", "1a", 0, 0, 0], ["La", "2i", 0.2253, 0.4288, 0.3267], ["La", "2i", 0.4321, 0.0901, 0.7428], ["Cu", "2i", 0.0647, 0.8346, 0.4499], ["Cu", "2i", 0.1578, 0.3907, 0.9291], ["Cu", "2i", 0.2736, 0.6977, 0.8472], ["S", "2i", 0.0308, 0.9031, 0.7027], ["S", "2i", 0.1758, 0.4071, 0.6753], ["S", "2i", 0.1963, 0.6781, 0.0844], ["S", "2i", 0.379, 0.2043, 0.079], ["S", "2i", 0.4169, 0.77, 0.4982]]}}, "values": {"formation_energy_eV_per_atom": -1.562, "energy_above_hull_meV_per_atom": 4, "cohesive_energy_eV_per_atom": 4.93, "band_gap_eV": 1.79, "gap_is_direct": false, "least_direct_gap_eV": 1.97, "density_g_per_cm3": 5.16, "volume_Å3_per_atom": 19.89, "magnetic_order": "none", "dimensions_of_bonding": 3, "is_polar": false, "nearest_neighbours_Å": {"Cu–S": 2.27, "Ca–S": 2.73, "La–S": 2.89}, "neighbours": {"Ca": "6 S (2 at 2.73, 2 at 2.78 and 2 at 2.82 Å) [CaS₆ octahedron, angles 86 to 94°]", "La1": "7 S at 2.89 to 3.17 Å and 3 Cu (1 at 3.33, 1 at 3.35 and 1 at 3.36 Å) [1 more S at 4.01 Å]", "La2": "7 S at 2.90 to 3.14 Å and 4 Cu (2 at 3.36, 1 at 3.46 and 1 at 3.47 Å)", "Cu1": "4 S at 2.32 to 2.46 Å, 1 Cu at 2.72 Å and 3 La (2 at 3.36 and 1 at 3.47 Å) [CuS₄ tetrahedron, angles 101 to 117°]", "Cu2": "4 S at 2.27 to 2.39 Å, 1 Cu at 2.57 Å, 1 Ca at 3.28 Å and 3 La (1 at 3.33, 1 at 3.46 and 1 at 3.50 Å) [CuS₄ tetrahedron, angles 98 to 118°; 1 more Cu at 3.13 Å]", "Cu3": "4 S at 2.31 to 2.50 Å, 1 Cu at 2.57 Å, 1 Ca at 3.29 Å and 2 La at 3.35 and 3.36 Å [CuS₄ tetrahedron, angles 101 to 117°]", "S1": "3 Cu (1 at 2.33, 1 at 2.40 and 1 at 2.46 Å), 1 Ca at 2.73 Å and 2 La at 2.92 Å", "S2": "3 Cu (1 at 2.32, 1 at 2.34 and 1 at 2.50 Å) and 3 La (1 at 2.92, 1 at 2.95 and 1 at 3.17 Å)", "S3": "3 Cu (1 at 2.35, 1 at 2.37 and 1 at 2.39 Å), 1 Ca at 2.78 Å and 2 La at 2.94 and 2.96 Å", "S4": "2 Cu at 2.27 and 2.31 Å (115° apart), 1 Ca at 2.82 Å and 3 La (1 at 2.91, 1 at 3.05 and 1 at 3.14 Å)", "S5": "1 Cu at 2.32 Å and 4 La at 2.89 to 3.02 Å"}, "shortest_distances_of_other_pairs_Å": {"Ca–La": 3.92}, "lowest_mixture_of_other_formulas": [{"formula": "LaCuS2", "space_group": "Pnma", "share_of_atoms": 0.762, "formation_energy_eV_per_atom": -1.706, "structure_is_from": "our own calculations"}, {"formula": "Cu3S2", "space_group": "P-42_1m", "share_of_atoms": 0.119, "formation_energy_eV_per_atom": -0.267, "structure_is_by_analogy": true}, {"formula": "CaS", "space_group": "Fm-3m", "share_of_atoms": 0.095, "formation_energy_eV_per_atom": -2.461, "structure_is_from": "the Materials Project"}, {"formula": "Cu", "share_of_atoms": 0.024}], "energy_above_that_mixture_meV_per_atom": 4}, "notes_on_the_results": {"notes": ["Through its 6 S, Ca shares edges with 6 La and 4 Cu, and corners with 2 La and 8 Cu. Through its 7 S, La1 shares edges with 1 Ca, 5 La and 5 Cu, and corners with 1 Ca, 4 La and 6 Cu. Through its 7 S, La2 shares edges with 2 Ca, 5 La and 5 Cu, and corners with 4 La and 5 Cu. Through its 4 S, Cu1 shares edges with 4 La and 1 Cu, and corners with 2 Ca, 3 La and 4 Cu (Cu–S–Cu 99 to 154°). Through its 4 S, Cu2 shares edges with 1 Ca, 3 La and 2 Cu, and corners with 1 Ca, 4 La and 3 Cu (Cu–S–Cu 99 to 117°). Through its 4 S, Cu3 shares edges with 1 Ca, 3 La and 1 Cu, and corners with 1 Ca, 4 La and 5 Cu (Cu–S–Cu 102 to 154°).", "The formation energy is relative to fcc Ca, double hcp La, fcc Cu and orthorhombic S₈.", "The relaxed crystal is itself among the listed phases, one built by analogy with a form of La₄Cu₆MnS₁₀.", "No moments survive from a start with parallel spins.", "The band gap is indirect, from Γ to a point near k = (0.14, −0.02, 0.35). The least direct gap lies at a point near k = (0.09, −0.03, 0.17). Here k is in the reciprocal axes of the conventional cell."]}, "run_times": {"relaxation_and_ground_state": ["The learned potential PET-MAD, first guess at the structure, which DFT may not use (21 atoms): 14 s on 4 vCPUs (AMD EPYC).", "r²SCAN single point, 2 runs (21 atoms): 16 s (30 k-points, spin-polarised) and 25 s (96 k-points) on 16 vCPUs (AMD EPYC).", "r²SCAN relaxation (21 atoms, 30 k-points, 5 steps): 19 s on 16 vCPUs (AMD EPYC).", "r²SCAN single point with band energies, 3 runs (21 atoms, 30 k-points): from 11 s (bands at 30 k-points) to 27 s (bands at 106 k-points) on 16 vCPUs (AMD EPYC), summing to 57 s.", "Together these used 32 vCPU-minutes."]}}